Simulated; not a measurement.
{"formula": "AgBSe2", "space_group": "P-1", "property": "refractive index and optical absorption", "method": {"name": "r²SCAN+rVV10 by independent particles, moved to HSE06's gap, without excitons, local fields, phonons or spin–orbit coupling", "program": "dft", "known_error": "In our tests on 54 crystals with direct gaps over 1.2 eV, it missed the refractive index measured below the gap by 3% on average, while Abbe numbers were about a quarter too high, and absorption near the edge was often only half the measured."}, "notes": ["Local fields, which are strong in a molecule or a molecular ion, would lower the index most along its bonds, and can halve the birefringence.", "The onsets share the error of HSE06's gap. In our tests on 80 compounds of Cu or Ag, HSE06 missed the measured gap by 0.35 eV on average, and was usually too narrow.", "The remaining notes are on the crystal's structure and ground state.", "r²SCAN+rVV10 puts Cu's and Ag's filled d levels too high, so such a compound's gap is typically 0.6 to 1.1 eV too narrow, and can close."], "caution": "The crystal's structure or ground state is in some doubt; see the notes after the results.", "structure": {"cell": {"a": 5.354, "b": 5.692, "c": 6.169, "alpha": 93.74, "beta": 90.78, "gamma": 100.59}, "sites": [["Ag", "2i", 0.1284, 0.3733, 0.1389], ["B", "2i", 0.1253, 0.1866, 0.5978], ["Se", "2i", 0.2178, -0.0046, 0.3367], ["Se", "2i", 0.3028, 0.4732, 0.7438]], "relaxed_in": "r²SCAN+rVV10", "starting_structure": "a calculated one from the Alexandria database"}, "values": {"refractive_index_at_long_wavelengths": 2.51, "electronic_permittivity": 6.28, "refractive_index_at_589_nm": 2.78, "refractive_index_at_589_nm_by_polarisation": {"at 45° from b": 2.41, "at 37° from a": 2.78, "at 46° from b": 3.11}, "birefringence_at_long_wavelengths": 0.471, "birefringence_at_589_nm": 0.7, "abbe_number": null, "onset_of_direct_absorption_at_1_per_μm_eV": 2.32, "onset_above_band_gap_eV": 0.31, "onset_of_direct_absorption_at_10_per_μm_eV": 2.79, "direct_absorption_at_589_nm_per_μm": 0, "efficiency_of_an_ideal_solar_cell_0.5_μm_thick_by_direct_absorption_percent": 12.9}, "ground_state": {"method": "r²SCAN+rVV10", "program": "dft", "energy_above_hull_meV_per_atom": 126, "magnetic_order": "none"}, "notes_on_the_results": {"notes": ["Every transition is moved up by 0.56 eV, which makes the least direct gap 2.28 eV, as in HSE06. The band gap in HSE06 is 2.01 eV, and without phonons nothing is absorbed between the two.", "The transition across r²SCAN+rVV10's least direct gap, at Γ, is weak: its Kane energy 2|p|²/m is 0.78 eV, as a mean over polarisations. The first transition at that point whose mean Kane energy is 1 eV or more lies 0.83 eV higher.", "Some polarisation reaches 1 per μm at 2.28 eV, and at 2.59 eV all of them do, a spread of 0.31 eV. The first polarisation lies at 36° from a and the last at 28° from a, 62° apart.", "Up to 9 eV, the mean ε₂, smoothed by 0.1 eV, has peaks of 5.5 at 3.2 eV, 6.2 at 4.7 eV and 6.4 at 7.7 eV.", "The mean index rises by 0.3509 from 656 to 486 nm, for an Abbe number of 5.1, which doesn't count, since the crystal absorbs at or near those wavelengths.", "Sunlight (AM1.5G) offers 14.4 mA/cm² above the band gap of 2.01 eV, of which a film 500 nm thick on a mirror, with no reflection at its front, absorbs 8.2 by direct transitions. With only the radiative loss of a perfect absorber with that gap, a film's efficiency would be 12.9%.", "The remaining notes are on the crystal's structure and ground state.", "Another structure of this formula, one built by analogy with a form of CuBSe₂, in space group I-42d, lies 81 meV per atom below the crystal."]}, "run_times": {"this_property": ["HSE06 single point with band energies (8 atoms, 90 k-points, bands at 5 k-points): 28 s on 16 vCPUs (Intel Xeon).", "r²SCAN+rVV10 single point with independent-particle optics (8 atoms, 90 k-points, 89 bands, k·p interpolation between the k-points): 48 s on 4 vCPUs (AMD EPYC).", "r²SCAN+rVV10 single point with independent-particle optics (8 atoms, 90 k-points, 1 k-point for the optics, 15 empty bands): 28 s on 4 vCPUs (AMD EPYC).", "Together these used 13 vCPU-minutes."]}}